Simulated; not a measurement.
{"title": "Later ligand exchange, on amorphous SiO₂ with 4.1 OH per nm²: first Ti(OMe)₄ monomer binds at O–H and loses OMe as MeOH; and in this step the grafted group loses OMe as MeOH to another O–H", "sort": "later ligand exchange", "process": "Steps of this sort occur in a precursor's half-cycle of atomic layer deposition. These molecules and this surface are one of many combinations that were calculated for comparison, and need not be a working process.", "equation": "O–H* + O–Ti(OMe)₃* → (O)₂Ti(OMe)₂* + MeOH", "notation": "A star marks what is bound to the surface. The atoms before a grafted atom count the surface's hydrogens that its ligands have taken, and it may be bonded to more. OMe is methoxo.", "surface": "amorphous SiO₂ with 4.1 OH per nm², carrying the product of O–H* + Ti(OMe)₄ → O–Ti(OMe)₃* + MeOH. Its Ti atom is bonded to one O of the face's own", "molecules": ["Ti(OMe)₄, tetramethoxotitanium", "MeOH, methanol"], "series": [{"series": "on several surfaces: first Ti(OMe)₄ monomer binds at X–H and loses OMe as MeOH; and in this step the grafted group loses OMe as MeOH to another X–H", "what_changes": "the surface", "here": "amorphous SiO₂ with 4.1 OH per nm²"}, {"series": "on amorphous SiO₂ with 4.1 OH per nm²: first M(OMe)₄ binds at O–H and loses OMe as MeOH; and in this step the grafted group loses OMe as MeOH to another O–H", "what_changes": "the central atom M", "here": "Ti"}, {"series": "on amorphous SiO₂ with 4.1 OH per nm²: first TiL₄ binds at O–H and loses L as HL; and in this step the grafted group loses L as HL to another O–H", "what_changes": "the ligand L", "here": "OMe"}, {"series": "on amorphous SiO₂ with 4.1 OH per nm²: first a precursor of Ti binds at O–H and loses OMe as MeOH; and in this step the grafted group loses OMe as MeOH to another O–H", "what_changes": "the rest of the precursor", "here": "Ti(OMe)₄ monomer"}], "method": {"slab": "The slab was cut from a glass that the learned potential PET-MAD-S 1.6 quenched from the melt, and that r²SCAN+rVV10 relaxed to zero stress. Its lower part is held, and the cut bonds there are capped with H or OH. That potential chose which silanols to condense, and annealed the top, and r²SCAN+rVV10 then chose among several forms. This is one patch of 1.5 nm² of one glass, whose sites differ from each other and from other patches'. It has strained small rings, and hollows about 5 Å deep. The first exchange was kept to silanols with another Si's within 3.2 Å, so that a second is in reach. For this record DFT relaxed all but the 34 held atoms of the slab's 116 (TiSi₂₉C₃H₂₀O₆₃), in a periodic cell of 12.05 by 12.04 Å at 91° (1.45 nm²) that is 27.5 Å high. Any DFT that went into making the slab beforehand, as for its lattice constants, was done in our DFT code, another plane-wave PAW code.", "dft": "Plane-wave PAW DFT in VASP 6.6.1, with a cutoff of 500 eV, the Γ point alone, Gaussian smearing of 0.01 eV and a dipole correction. Each gas is one molecule in a box, at the same cutoff. The PAW datasets are VASP's C_GW_new, H_GW, O_GW_new, Si and Ti_sv_GW, whose projectors are applied in real space on slabs. Structures were converged on r²SCAN+rVV10's own forces, to 0.03 eV/Å unless a doubt says otherwise, by our optimiser, in which a learned potential only chooses the next point. Each energy is then a single point from a fresh start, with its total moment held at a whole number. Where a closed shell on a slab had orbitals that polarise easily, or a narrow gap, a start with opposed moments was tried too, and a triplet if that won, if the gap was narrow or, in r²SCAN+rVV10, if one atom had filled and empty levels close together. A molecule with a small gap was tried at other total moments. Other methods began from r²SCAN+rVV10's moments, and on a slab kept an open shell's total. The lowest state is given, and that search can miss a lower one. The values in HSE06-D3(BJ), rev-vdW-DF2 and RPBE are such single points on r²SCAN+rVV10's structures, and not those methods' own minima or saddles. RPBE has no dispersion term, so can put a state that dispersion binds, as it does a large adsorbed molecule, far too high. Short launches in RPBE start each run, seed its spins, and print the charges of r²SCAN+rVV10's orbitals, which they then hold still. Their energies and forces, of which VASP can warn, aren't used.", "search": "Paths were searched with the potential PET-MAD (PET-MAD-S 1.6, learned from r²SCAN without spin), with D3(BJ) added. From 15 choices of reacting atoms it relaxed 224 poses with the bonds half made, tried to climb from 32 of them to saddles, and drove the bonds from 20 other starts, and found 40 paths, repeats included. The choices were of these sorts: at an OH bonded to one Si, with that group's own hydrogen; at an OH bonded to one Si, with the proton of a neighbour, an OH bonded to one Si. A second learned potential made 189 further searches for saddles. The path that is given began as the second potential's proposal. 8 of the lowest paths were then tried in DFT. The record gives one that runs downhill from the gas if there is one, and otherwise the lowest, preferring those without side reactions. Each saddle has a negative curvature in DFT, and was followed down on both sides. A lower path, or another reaction altogether, may exist.", "clusters": "A value “on a cluster” is the slab's in HSE06-D3(BJ), plus the named method's less HSE06-D3(BJ)'s on CH14O6Si2Ti, which is cut from each structure around the reacting atoms, with H on its 9 cut bonds. A gas is its own cluster. Those runs are PySCF's, all-electron and scalar-relativistic (X2C), with density fitting and no counterpoise correction. The functionals are in x2c-TZVPPall with added diffuse functions, and the VV10 and rVV10 terms are evaluated on densities that were converged without them. CCSD(T) is on restricted Hartree–Fock orbitals in x2c-TZVPPall, with a frozen core, and without the empty natural orbitals that MP2 and HSE06 hardly fill. MP2 adds those orbitals and the step to x2c-QZVPPall with diffuse functions, without extrapolating. Whatever the cluster leaves out, such as most of a molecule's binding by dispersion, stays the hybrid's. As a test of the cut, the change from r²SCAN+rVV10 to HSE06-D3(BJ) in the barrier differs by 0.03 eV between cluster and slab, or 26% of that value. In six other cases, ωB97M-V's values on a cluster lay a mean 0.07 eV (6%) from its values on the whole slab in our DFT code, mostly binding more, and 0.19 eV (25%) for one adsorption.", "zero_point_terms": "They are harmonic, from the vibrations of 15 atoms at and around the reacting bonds, with all the others held. Each is for r²SCAN+rVV10's own states, and needn't suit a method whose value is between others. DFT's are from central differences of 0.03 Å, which soften the turning of an X–H, so that a free H₂'s or HF's reads up to about 200i cm⁻¹. "}, "known_errors": ["This sort of step missed our check against measurements. Against 4 measured apparent activation energies, of silanes with silica's OH and of water with Al–CH₃, with zero-point terms added, r²SCAN+rVV10 was off by 0.27 eV on average (31% of their mean size), and too low in 2. On the same structures the error was 0.26 eV (30%) in HSE06-D3(BJ), 0.28 eV (33%) in rev-vdW-DF2, 0.48 eV (56%) in RPBE. Of 5 differences over 0.3 eV between those cases, r²SCAN+rVV10 had the right sign in 3, and was off by 0.45 eV (55%) on average. One reference was measured in supercritical CO₂, and one is our slope through two measured rates. No barrier of a metal precursor, or on a nitride, was checked. As a rough test of energies, one molecule's ligand exchanges in r²SCAN+rVV10 released this share of a whole cycle's measured heat, which includes the film's condensation: 72% for Al₂O₃. These checks, and any counts of repeated searches, are from calculations in our DFT code, another code. On our DFT code's structures for 81 cases, VASP's barriers and energies differed from that code's by a mean 0.016 eV in r²SCAN+rVV10 (1.4% of their mean size), by 0.009 eV or less in HSE06-D3(BJ) and RPBE (under 1%), and by 0.031 eV in rev-vdW-DF2 (3%). In the 38 quickest of 64 cases that were repeated whole, r²SCAN+rVV10's values differed by a median 0.013 eV (1%). But three of those searches ended with another path or site, and had values up to fourfold, or 1.5 eV, apart.", "In 97 random steps of this kind, searched with one potential, a second search with twice the tries found a path more than 0.1 eV lower, or one with no barrier, in 16, where barriers averaged 0.9 eV. Three slower ones hadn't ended, and neither search can find a mechanism that wasn't among its routes.", "In our DFT code, a finer k-mesh moved barriers and reaction energies by under 0.01 eV on average (under 1%), and by 0.17 eV at most.", "Energies are electronic ones, extrapolated to no smearing, with no zero-point, thermal or entropy terms and no spin–orbit coupling. They hold for this slab and coverage, and the slab's size wasn't varied for this case."], "reacting_bonds": {"site_and_mechanism": "at an OH bonded to one Si, with the proton of a neighbour, an OH bonded to one Si", "bonds_to_form": ["H99–O113", "Ti101–O96"], "bonds_to_break": ["O98–H99"], "pairs_that_the_search_drew_together": ["H97–O98"], "bonds_free_to_break_or_stay": ["Ti101–O113", "O96–H97"]}, "outcome": "Two saddles were found on the path. The path's largest rise is from the path's end to the products apart.", "values": [{"quantity": "barrier", "definition": "The energy of saddle 2 less that of the surface before the step. It's the path's largest rise from a minimum to a later saddle. The path itself starts 0.10 eV above the latter, and no barrier between those two was calculated.", "eV": {"r²SCAN+rVV10": 0.13, "CCSD(T) on a cluster": 0.35, "HSE06-D3(BJ)": 0.34, "rev-vdW-DF2": 0.23, "RPBE": 0.58, "ωB97M-V on a cluster": 0.39}, "agreement": "The slab's 3 methods with dispersion span 0.21 eV, or 162% of r²SCAN+rVV10's value.", "zero_point_term_to_add_eV": {"r²SCAN+rVV10": -0.14}}, {"quantity": "reverse barrier", "definition": "The energy of saddle 2 less that of the path's end. It's the largest such rise on the way back from the path's end.", "eV": {"r²SCAN+rVV10": 0.27, "CCSD(T) on a cluster": 0.44, "HSE06-D3(BJ)": 0.3, "rev-vdW-DF2": 0.22, "RPBE": 0.29, "ωB97M-V on a cluster": 0.41}, "agreement": "The slab's 3 methods with dispersion span 0.08 eV, or 30% of r²SCAN+rVV10's value.", "zero_point_term_to_add_eV": {"r²SCAN+rVV10": -0.17}}, {"quantity": "largest rise", "definition": "Each method's own largest rise from one state to a later one, between the reactants and the products, among the states that it calculated. In r²SCAN+rVV10 it's from the path's end to the products apart.", "eV": {"r²SCAN+rVV10": 0.82, "CCSD(T) on a cluster": 0.82, "HSE06-D3(BJ)": 0.75, "rev-vdW-DF2": 0.73, "RPBE": 0.58, "ωB97M-V on a cluster": 0.75}, "agreement": "The slab's 3 methods with dispersion span 0.09 eV, or 11% of r²SCAN+rVV10's value.", "zero_point_term_to_add_eV": {"r²SCAN+rVV10": -0.07}}, {"quantity": "reaction energy", "definition": "The energy of the products apart less that of the surface before the step. It's negative where the step releases energy. The surface after was relaxed from this path's end, and may not be in its lowest form.", "eV": {"r²SCAN+rVV10": 0.68, "CCSD(T) on a cluster": 0.73, "HSE06-D3(BJ)": 0.75, "rev-vdW-DF2": 0.73, "RPBE": 0.44, "ωB97M-V on a cluster": 0.73}, "agreement": "The slab's 3 methods with dispersion agree on the sign, and span 0.07 eV, or 10% of r²SCAN+rVV10's value. RPBE, without dispersion, has the same sign as r²SCAN+rVV10.", "zero_point_term_to_add_eV": {"r²SCAN+rVV10": -0.04}}, {"quantity": "reaction energy before anything leaves", "definition": "The energy of the path's end less that of the surface before the step.", "eV": {"r²SCAN+rVV10": -0.14, "CCSD(T) on a cluster": -0.09, "HSE06-D3(BJ)": 0.04, "rev-vdW-DF2": 0.02, "RPBE": 0.29, "ωB97M-V on a cluster": -0.02}, "agreement": "The slab's 3 methods with dispersion disagree on the sign, and span 0.18 eV, or 129% of r²SCAN+rVV10's value. RPBE, without dispersion, has the opposite sign to r²SCAN+rVV10.", "zero_point_term_to_add_eV": {"r²SCAN+rVV10": 0.03}}, {"quantity": "desorption energy of what leaves", "definition": "The energy of the products apart less that of the path's end. It includes the surface's relaxation afterwards, and no barrier to it was searched for.", "eV": {"r²SCAN+rVV10": 0.82, "CCSD(T) on a cluster": 0.82, "HSE06-D3(BJ)": 0.71, "rev-vdW-DF2": 0.71, "RPBE": 0.15, "ωB97M-V on a cluster": 0.75}, "agreement": "The slab's 3 methods with dispersion agree on the sign, and span 0.11 eV, or 13% of r²SCAN+rVV10's value. RPBE, without dispersion, has the same sign as r²SCAN+rVV10.", "zero_point_term_to_add_eV": {"r²SCAN+rVV10": -0.07}}], "rate_constants": {"about": "log₁₀ of rates in s⁻¹ over one saddle at one site, by harmonic transition-state theory. Each takes its method's energies, and r²SCAN+rVV10's quantum vibrations of the atoms that the zero-point terms cover, with those under 50 cm⁻¹ raised to that. The spread is that of the methods with dispersion. It isn't the whole error, since tunnelling, other paths, anharmonic motion and the other atoms' entropy are left out. None is given where a barrier is too low for the theory, or from a molecule that the method binds by under 3kT. They haven't been checked against measurements, and aren't rates of growth or etching.", "tables": [{"of": "From the surface before the step over saddle 2. The products lie above this saddle, so the whole step can be far slower.", "rates": [{"celsius": 100, "log10_per_second": {"r²SCAN+rVV10": null, "CCSD(T) on a cluster": 9.4, "HSE06-D3(BJ)": 9.5, "rev-vdW-DF2": 10.9, "RPBE": 6.2, "ωB97M-V on a cluster": 8.8}}, {"celsius": 200, "log10_per_second": {"r²SCAN+rVV10": null, "CCSD(T) on a cluster": 9.9, "HSE06-D3(BJ)": 10.0, "rev-vdW-DF2": 11.1, "RPBE": 7.4, "ωB97M-V on a cluster": 9.4}}, {"celsius": 300, "log10_per_second": {"r²SCAN+rVV10": null, "CCSD(T) on a cluster": 10.3, "HSE06-D3(BJ)": 10.3, "rev-vdW-DF2": 11.2, "RPBE": 8.2, "ωB97M-V on a cluster": 9.9}}, {"celsius": 400, "log10_per_second": {"r²SCAN+rVV10": null, "CCSD(T) on a cluster": 10.5, "HSE06-D3(BJ)": 10.5, "rev-vdW-DF2": 11.3, "RPBE": 8.7, "ωB97M-V on a cluster": 10.2}}]}, {"of": "Backwards from the path's end over saddle 2. The molecule can desorb instead, so this doesn't rank gases by how readily they react.", "rates": [{"celsius": 100, "log10_per_second": {"r²SCAN+rVV10": 11.3, "CCSD(T) on a cluster": 9.1, "HSE06-D3(BJ)": 10.9, "rev-vdW-DF2": null, "RPBE": null, "ωB97M-V on a cluster": 9.4}}, {"celsius": 200, "log10_per_second": {"r²SCAN+rVV10": 11.6, "CCSD(T) on a cluster": 9.9, "HSE06-D3(BJ)": 11.3, "rev-vdW-DF2": null, "RPBE": null, "ωB97M-V on a cluster": 10.1}}, {"celsius": 300, "log10_per_second": {"r²SCAN+rVV10": 11.8, "CCSD(T) on a cluster": 10.4, "HSE06-D3(BJ)": 11.6, "rev-vdW-DF2": null, "RPBE": null, "ωB97M-V on a cluster": 10.6}}, {"celsius": 400, "log10_per_second": {"r²SCAN+rVV10": 12.0, "CCSD(T) on a cluster": 10.7, "HSE06-D3(BJ)": 11.7, "rev-vdW-DF2": null, "RPBE": null, "ωB97M-V on a cluster": 10.9}}]}]}, "notes": ["Where two minima follow each other on the path, the saddle between them wasn't located. They can differ in conformation or in bonding.", "A separate search over sites and conformers found no product of this equation alone that lies more than 0.05 eV below this path's.", "HSE06-D3(BJ)'s exact exchange is on VASP's coarser grid (PRECFOCK = Fast). "], "states": {"about": "All of these are r²SCAN+rVV10's, unless a key names another method. An atom's number is its place in the cell, and a bonded neighbour is any atom within about 1.3 times the sum of the covalent radii, which at a saddle can be a mere contact. Energies count from the surface before the step, with any arriving gas far away. An imaginary wavenumber is from DFT's curvature along a direction that the optimiser's model gave, so its size is roughly a lower limit. Stiff vibrations are the harmonic ones above 1300 cm⁻¹, of the atoms around the reacting bonds alone. A slab's gap and edges are those of the whole thin slab at its k-points, surface states and underside included, so they aren't the material's own. Where a molecule has no bound empty level, its LUMO is a state of its box. The dipole is the whole cell's, and is positive where its positive end is on top. Bader's charges are from VASP's smooth valence density, in basins that critic2 found, and in tests lay up to 0.23 e from those of our DFT code (about 6% of Si's, and 10% of H's). ", "in_order": [{"state": "the surface before the step", "is": "a minimum", "energy_eV": 0.0, "lengths_Å": {"H99–O113": 3.73, "Ti101–O96": 4.06, "O98–H99": 0.98, "H97–O98": 2.96, "Ti101–O113": 1.82, "O96–H97": 0.98}, "stiff_vibrations_per_cm": [1466, 1477, 1491, 3001, 3082, 3094, 3391, 3555], "bonded_neighbours_Å": {"O96": "H97 0.98, Si72 1.63", "H97": "O96 0.98", "O98": "H99 0.98, Si74 1.60", "H99": "O98 0.98", "Ti101": "O103 1.76, O108 1.77, O113 1.82, O100 1.87", "O113": "C112 1.42, Ti101 1.82"}, "bader_charges_e": {"O96": -1.49, "H97": 0.69, "O98": -1.51, "H99": 0.71, "Ti101": 2.25, "O113": -1.17}, "gap_eV": {"r²SCAN+rVV10": 4.89, "HSE06-D3(BJ)": 6.18}, "band_edges_from_the_vacuum_eV": {"r²SCAN+rVV10": {"highest_filled": -7.21, "lowest_empty": -2.33}, "HSE06-D3(BJ)": {"highest_filled": -8.02, "lowest_empty": -1.85}}, "dipole_e_Å": 0.02}, {"state": "the path's start", "is": "a minimum", "energy_eV": 0.1, "lengths_Å": {"H99–O113": 1.68, "Ti101–O96": 3.47, "O98–H99": 0.99, "H97–O98": 1.78, "Ti101–O113": 1.85, "O96–H97": 0.97}}, {"state": "saddle 1", "is": "a saddle", "energy_eV": 0.12, "lengths_Å": {"H99–O113": 1.57, "Ti101–O96": 3.02, "O98–H99": 1.0, "H97–O98": 1.72, "Ti101–O113": 1.86, "O96–H97": 0.98}, "angles_deg": {"O98–H99–O113": 172, "Ti101–O113–H99": 131, "O113–Ti101–O96": 70, "H97–O96–Ti101": 108}, "stiff_vibrations_per_cm": [1462, 1478, 1486, 2989, 3018, 3074, 3088, 3423], "bonded_neighbours_Å": {"O96": "H97 0.98, Si72 1.62", "H97": "O96 0.98", "O98": "H99 1.00, Si74 1.61", "H99": "O98 1.00", "Ti101": "O108 1.77, O100 1.81, O103 1.82, O113 1.86", "O113": "C112 1.43, Ti101 1.86"}, "bader_charges_e": {"O96": -1.51, "H97": 0.69, "O98": -1.49, "H99": 0.69, "Ti101": 2.26, "O113": -1.16}, "gap_eV": {"r²SCAN+rVV10": 4.53, "HSE06-D3(BJ)": 5.82}, "dipole_e_Å": 0.03}, {"state": "intermediate 1", "is": "a minimum", "energy_eV": 0.05, "lengths_Å": {"H99–O113": 1.46, "Ti101–O96": 2.33, "O98–H99": 1.02, "H97–O98": 1.61, "Ti101–O113": 1.9, "O96–H97": 1.01}}, {"state": "intermediate 2", "is": "a minimum", "energy_eV": 0.04, "lengths_Å": {"H99–O113": 1.45, "Ti101–O96": 2.29, "O98–H99": 1.03, "H97–O98": 1.6, "Ti101–O113": 1.9, "O96–H97": 1.01}}, {"state": "saddle 2", "is": "a saddle", "energy_eV": 0.13, "lengths_Å": {"H99–O113": 1.16, "Ti101–O96": 2.15, "O98–H99": 1.22, "H97–O98": 1.3, "Ti101–O113": 1.99, "O96–H97": 1.13}, "angles_deg": {"O98–H99–O113": 162, "Ti101–O113–H99": 115, "O113–Ti101–O96": 82, "H97–O96–Ti101": 108}, "imaginary_wavenumber_per_cm": 590, "bonded_neighbours_Å": {"O96": "H97 1.13, Si72 1.65, Ti101 2.15", "H97": "O96 1.13", "O98": "H99 1.22, Si74 1.60", "H99": "O113 1.16, O98 1.22", "Ti101": "O108 1.77, O100 1.84, O103 1.84, O113 1.99, O96 2.15", "O113": "H99 1.16, C112 1.42, Ti101 1.99"}, "bader_charges_e": {"O96": -1.49, "H97": 0.67, "O98": -1.46, "H99": 0.66, "Ti101": 2.29, "O113": -1.22}, "gap_eV": {"r²SCAN+rVV10": 4.06, "HSE06-D3(BJ)": 5.4}, "dipole_e_Å": 0.03}, {"state": "the path's end", "is": "a minimum", "energy_eV": -0.14, "lengths_Å": {"H99–O113": 0.99, "Ti101–O96": 1.95, "O98–H99": 1.63, "H97–O98": 1.0, "Ti101–O113": 2.14, "O96–H97": 1.64}, "bonded_neighbours_Å": {"O96": "Si72 1.63, Ti101 1.95", "H97": "O98 1.00", "O98": "H97 1.00, Si74 1.62", "H99": "O113 0.99", "Ti101": "O108 1.78, O100 1.84, O103 1.86, O96 1.95, O113 2.14", "O113": "H99 0.99, C112 1.43, Ti101 2.14"}, "bader_charges_e": {"O96": -1.46, "H97": 0.7, "O98": -1.5, "H99": 0.7, "Ti101": 2.29, "O113": -1.26}, "gap_eV": {"r²SCAN+rVV10": 4.17, "HSE06-D3(BJ)": 5.53}, "dipole_e_Å": 0.14}, {"state": "the surface after the step", "is": "a minimum", "lengths_Å": {"Ti101–O96": 1.86, "H97–O98": 0.97, "O96–H97": 1.75}, "stiff_vibrations_per_cm": [3536], "bonded_neighbours_Å": {"O96": "Si72 1.63, Ti101 1.86", "H97": "O98 0.97", "O98": "H97 0.97, Si74 1.61", "Ti101": "O108 1.77, O103 1.81, O100 1.82, O96 1.86"}, "bader_charges_e": {"O96": -1.42, "H97": 0.69, "O98": -1.5, "Ti101": 2.25}, "gap_eV": {"r²SCAN+rVV10": 4.67, "HSE06-D3(BJ)": 6.02}, "band_edges_from_the_vacuum_eV": {"r²SCAN+rVV10": {"highest_filled": -7.53, "lowest_empty": -2.86}, "HSE06-D3(BJ)": {"highest_filled": -8.38, "lowest_empty": -2.36}}, "dipole_e_Å": -0.06}, {"state": "the leaving gas", "is": "a molecule of CH₄O", "lengths_Å": {"H99–O113": 0.96}, "stiff_vibrations_per_cm": [1366, 1467, 1487, 1500, 2981, 3035, 3114, 3801], "bonded_neighbours_Å": {"H99": "O113 0.96", "O113": "H99 0.96, C112 1.42"}, "bader_charges_e": {"H99": 0.61, "O113": -1.17}, "homo_lumo_gap_eV": {"r²SCAN+rVV10": 6.37, "HSE06-D3(BJ)": 7.04}}]}, "structures": {"about": "Positions in Å of the reacting groups and the atoms that hold them, with the vacuum along +z. The slab is periodic in its plane, so two bonded atoms may be printed a cell apart. The minima and saddles are r²SCAN+rVV10's.", "the path's start": "Si72 8.21 6.44 14.73; Si74 7.48 1.80 14.87; O96 8.37 5.13 15.64; H97 7.70 4.43 15.71; O98 7.47 2.73 16.19; H99 8.35 2.85 16.63; O100 11.32 5.35 15.80; Ti101 11.36 4.04 17.03; O103 12.60 2.85 16.45; O108 11.95 4.75 18.55; C112 9.86 2.01 18.37; O113 9.86 3.01 17.34; H114 10.69 2.16 19.07; H115 9.95 1.02 17.92; H116 8.92 2.08 18.93", "saddle 1": "Si72 8.25 6.42 14.73; Si74 7.42 1.83 14.85; O96 8.48 5.09 15.62; H97 7.79 4.40 15.71; O98 7.33 2.80 16.14; H99 8.15 2.83 16.71; O100 11.31 5.36 15.78; Ti101 10.94 4.17 17.10; O103 12.26 2.95 16.80; O108 11.36 5.02 18.60; C112 9.62 2.03 18.47; O113 9.53 3.02 17.45; H114 10.31 2.35 19.26; H115 9.98 1.09 18.04; H116 8.63 1.87 18.91", "saddle 2": "Si72 8.30 6.32 14.74; Si74 7.33 1.93 14.80; O96 8.60 4.95 15.61; H97 7.83 4.13 15.69; O98 7.22 3.02 15.98; H99 7.99 2.96 16.92; O100 11.29 5.37 15.75; Ti101 10.21 4.48 16.95; O103 11.47 3.14 17.15; O108 10.33 5.60 18.31; C112 9.09 2.21 18.65; O113 8.87 3.19 17.64; H114 9.67 2.65 19.46; H115 9.63 1.35 18.25; H116 8.12 1.88 19.04", "the path's end": "Si72 8.29 6.38 14.76; Si74 7.33 1.88 14.79; O96 8.55 5.05 15.66; H97 7.48 3.82 15.80; O98 7.16 2.91 16.03; H99 7.89 3.13 17.48; O100 11.25 5.43 15.81; Ti101 9.99 4.69 16.92; O103 11.01 3.16 17.16; O108 10.21 5.82 18.27; C112 8.87 2.89 19.22; O113 8.51 3.64 18.05; H114 9.50 3.54 19.84; H115 9.43 2.00 18.95; H116 7.97 2.63 19.78"}, "run_times": ["search for the lowest product with the learned potential PET-MAD and D3(BJ), 2 runs (116 to 122 atoms): 749 to 927 s each on 16 vCPUs (AMD EPYC).", "first guesses at the step's saddles with the learned potential PET-MAD and D3(BJ), 2 runs (116 to 122 atoms): 414 to 510 s each on 16 vCPUs (AMD EPYC, Intel Xeon).", "relaxations with a learned potential, and not DFT, 2 runs (110 to 116 atoms): 14 to 65 s each on one shared H100.", "checks of the proposed structures with the learned potential PET-MAD and D3(BJ), 3 runs (116 to 122 atoms): 83 to 238 s each on 8 vCPUs (AMD EPYC, Intel Xeon).", "search for the step's paths with the learned potential PET-MAD and D3(BJ) (116 atoms): 5,196 s on 16 vCPUs (AMD EPYC).", "searches for saddles and their ends with a learned potential, and not DFT, 3 runs (116 atoms): 29 to 289 s each on one shared H100.", "single points of a molecule or a capped cluster in HSE06-D3(BJ), ωB97M-V, r²SCAN+rVV10, in a triple-zeta basis, in PySCF, 4 runs (24 atoms): 181 to 214 s each on 16 vCPUs (AMD EPYC, Intel Xeon).", "CCSD(T) of a molecule or a capped cluster in a triple-zeta basis, with MP2 in a quadruple-zeta one, in PySCF, in which at least one calculation stopped for want of memory, 4 runs (24 atoms): 74 to 90 s each on 16 vCPUs (Intel Xeon).", "CCSD(T) of a molecule or a capped cluster in a triple-zeta basis, with MP2 in a quadruple-zeta one, in PySCF, 4 runs (24 atoms): 1,601 to 1,787 s each on 32 vCPUs (Intel Xeon).", "single points of a molecule or a capped cluster in HSE06-D3(BJ), ωB97M-V, r²SCAN+rVV10, in a triple-zeta basis, in PySCF, 2 runs (6 to 18 atoms): 26 to 152 s each on 8 vCPUs (AMD EPYC).", "CCSD(T) of a molecule or a capped cluster in a triple-zeta basis, with MP2 in a quadruple-zeta one, in PySCF (18 atoms): 1,181 s on 16 vCPUs (Intel Xeon).", "CCSD(T) of a molecule or a capped cluster in a triple-zeta basis, with MP2 in a quadruple-zeta one, in PySCF (6 atoms): 13 s on 8 vCPUs (AMD EPYC)."]}